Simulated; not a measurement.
{"formula": "Rb3DyTa2O8", "space_group": "P-3m1", "property": "relaxed structure and formation energy", "method": {"name": "r²SCAN", "program": "our DFT code", "known_error": "On compounds of trivalent lanthanides with 4f in the core in our tests, it missed measured volumes by 1.5% and five formation enthalpies by 0.1 eV per atom on average. Its competing phases and elements may have used any of our builds. Put on one zero, their energies agreed within 0.13 meV per atom in nine of ten, but about one magnetic run in fifty ended in another state."}, "notes": ["A learned potential took the relaxation's first steps, and DFT finished it. No distortion of lower symmetry was looked for, except any that an order of spins or orbitals brings, so the crystal may be unstable against one.", "The values with spin–orbit coupling rest on a further run, with no atom moved. All the others leave it out.", "The hull is built from a list of measured and predicted phases of these elements, in the same method. Most of those were relaxed by a learned potential and then loosely by DFT, which in a few left the potential's cell as it was.", "A label such as Rb1 counts that element's sites, in the structure's order.", "The formation energy is relative to bcc Rb, hcp Dy (taken without spin, though weak 5d moments would lower that metal by about 20 meV per atom in r²SCAN with 4f frozen), bcc Ta and O₂ molecules.", "Our list of phases has no other structure of this formula, so none was compared.", "Dy is calculated as trivalent, with its 4f electrons held in the core, so their moment and levels are left out. Its PAW file is pslibrary's, regenerated with an added f projector that was set by agreement with VASP.", "Holding 4f in the core leaves false steps in formation energy from one lanthanide to the next. In our tests against measurement, and relative to La₂O₃, the sesquioxides in plain r²SCAN are bound too weakly by 0.4 eV for each Pr, 0.25 for Nd and 0.1 for Sm, and too strongly by up to 0.1 for Tb to Er and 0.2 for Tm. Gd's and Lu's, with 4f in the valence, are 0.15 and 0.2 too weak on that scale. The steps are smaller in alloys. The energy above the hull mostly cancels these steps. A frozen 4f shell overstates the lanthanides' contraction. In our r²SCAN tests against measured cells, insulators' volumes were typically 2% too large with Pr or Nd and 1 to 2% too small with Dy to Tm, against 0.5% too large with Y, La or Lu.", "The gap in r²SCAN is usually too narrow, but the 4f levels that are left out, above all Pr's and Tb's, can really lie inside a wide gap, and make the real one narrower still.", "Its values with spin–orbit coupling are our DFT code's without it, plus the changes that VASP finds in r²SCAN, since our DFT code can't add it with our PAW files that hold 4f electrons in the core."], "structure": {"cell": {"a": 6.191, "c": 7.91}, "sites": [["Rb", "1a", 0, 0, 0], ["Rb", "2d", "1/3", "2/3", 0.3156], ["Dy", "1b", 0, 0, 0.5], ["Ta", "2d", "1/3", "2/3", 0.7543], ["O", "2d", "1/3", "2/3", 0.9817], ["O", "6i", 0.1702, 0.8298, 0.6702]], "relaxed_in": "r²SCAN", "before_relaxation": {"source": "a calculated one from the Alexandria database", "space_group": "P-3m1", "cell": {"a": 6.274, "c": 8.068}, "sites": [["Rb", "1a", 0, 0, 0], ["Rb", "2d", "1/3", "2/3", 0.3045], ["Dy", "1b", 0, 0, 0.5], ["Ta", "2d", "1/3", "2/3", 0.7476], ["O", "2d", "1/3", "2/3", 0.973], ["O", "6i", 0.17, 0.83, 0.6669]]}}, "values": {"formation_energy_eV_per_atom": -2.905, "energy_above_hull_meV_per_atom": 21, "band_gap_eV": 4.99, "gap_is_direct": false, "least_direct_gap_eV": 5.06, "density_g_per_cm3": 5.75, "volume_Å3_per_atom": 18.75, "magnetic_order_without_4f_moments": "none", "formation_energy_with_spin_orbit_eV_per_atom": -2.895, "band_gap_with_spin_orbit_eV": 4.98, "least_direct_gap_with_spin_orbit_eV": 5.02, "dimensions_of_bonding": 3, "is_polar": false, "nearest_neighbours_Å": {"Ta–O": 1.8, "Dy–O": 2.27, "Rb–O": 2.64}, "neighbours": {"Rb1": "12 O (6 at 3.18 and 6 at 3.58 Å)", "Rb2": "10 O (1 at 2.64, 6 at 3.10 and 3 at 3.31 Å)", "Dy": "6 O at 2.27 Å [DyO₆ octahedron]", "Ta": "4 O (1 at 1.80 and 3 at 1.87 Å) [TaO₄ tetrahedron]", "O1": "1 Ta at 1.80 Å and 4 Rb (1 at 2.64 and 3 at 3.58 Å)", "O2": "1 Ta at 1.87 Å, 1 Dy at 2.27 Å and 4 Rb (2 at 3.10, 1 at 3.18 and 1 at 3.31 Å)"}, "shortest_distances_of_other_pairs_Å": {"Rb–Ta": 3.47, "Rb–Dy": 3.86}, "lowest_mixture_of_other_formulas": [{"formula": "Rb8Ta6O19", "space_group": "I4/m", "share_of_atoms": 0.471, "formation_energy_eV_per_atom": -2.759, "structure_is_from": "the Materials Project"}, {"formula": "Rb3TaO4", "space_group": "Pnma", "share_of_atoms": 0.267, "formation_energy_eV_per_atom": -2.416, "structure_is_from": "Alexandria"}, {"formula": "Dy3TaO7", "space_group": "C222_1", "share_of_atoms": 0.262, "formation_energy_eV_per_atom": -3.745, "structure_is_from": "the Materials Project"}], "energy_above_that_mixture_meV_per_atom": 21}, "notes_on_the_results": {"notes": ["Through its 6 O, Dy shares corners with 6 Ta. Through its 4 O, Ta shares corners with 3 Dy. That count leaves out Rb.", "No moments survive from a start with parallel spins.", "The band gap is indirect, from M to Γ. The least direct gap lies at Γ.", "In VASP's r²SCAN, the gap with spin–orbit coupling is 4.99 eV, against 4.99 eV without it."]}, "run_times": {"relaxation_and_ground_state": ["The learned potential PET-OMat, first guess at the structure, which DFT may not use (14 atoms): 7 s on 4 vCPUs (AMD EPYC).", "Our DFT code, r²SCAN single point, 2 runs (14 atoms): 7 s (36 k-points, spin-polarised) and 18 s (144 k-points) on 4 vCPUs (Intel Xeon).", "Our DFT code, r²SCAN relaxation (14 atoms, 36 k-points, 7 steps): 19 s on 4 vCPUs (Intel Xeon).", "Our DFT code, r²SCAN single point with band energies, 2 runs (14 atoms, 36 k-points): 10 s (bands at 38 k-points) and 10 s (bands at 9 k-points) on 4 vCPUs (Intel Xeon)."]}}